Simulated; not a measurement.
{"formula": "MnIn2SbO8", "space_group": "Cmmm", "property": "magnetic ground state among collinear orders", "method": {"name": "r²SCAN+U (U = 1.7 eV on Mn)", "program": "dft", "known_error": "On oxides and halides with a U in our tests, it told rightly whether a magnet has a net moment or is an antiferromagnet in 158 of 184, missed measured ordered moments by 0.3 μB on average, and gave an order to 10 of 11 that really have none. Its competing phases and elements may have used any of our builds. Put on one zero, their energies agreed within 0.13 meV per atom in nine of ten, but about one magnetic run in fifty ended in another state."}, "notes": ["The moments are spins alone, and a site's is that within a sphere whose radius is about 0.4 of its atom's shortest bond.", "A label such as O1 counts that element's sites, in the structure's order.", "The values with spin–orbit coupling rest on a further run, with no atom moved and the spins started along c. All the others leave it out.", "The polarisation is averaged over about 0.1 eV.", "Moments that are too large can reverse the polarisation's sign, as they do in iron."], "caution": "Some of these results are doubtful; see the notes after them.", "values": {"magnetic_order": "ferromagnetic", "kind_of_order_is_decided_in_this_method": false, "net_moment_μB_per_formula_unit": 2.0, "magnetisation_T": 0.16, "site_moments_μB": {"Mn": 2.58, "O1": -0.3, "O3": -0.08}, "spin_polarisation_at_fermi_level_percent": 94, "with_spin_orbit": {"sizes_of_spin_moments_μB": {"Mn": 2.58, "O": {"from": 0.01, "to": 0.3}}, "net_spin_moment_μB_per_formula_unit": 2.0}, "without_it_on_the_same_k_points": {"sizes_of_spin_moments_μB": {"Mn": 2.58, "O": {"from": 0.01, "to": 0.3}}, "net_spin_moment_μB_per_formula_unit": 2.0}, "list_of_orders": [{"order": "parallel spins", "energy_meV_per_magnetic_atom": 0}, {"order": "spins opposed in none of the Mn–Mn pairs at 4.76 Å, all at 6.26 Å and none at 6.64 Å", "energy_meV_per_magnetic_atom": 3.0}, {"order": "spins opposed in half of the Mn–Mn pairs at 4.76 Å, all at 6.26 Å and none at 6.64 Å", "energy_meV_per_magnetic_atom": 14.1}, {"order": "spins opposed in half of the Mn–Mn pairs at 4.76 Å, all at 6.26 Å and all at 6.64 Å", "energy_meV_per_magnetic_atom": 14.2}, {"order": "spins opposed in all of the Mn–Mn pairs at 4.76 Å, all at 6.26 Å and none at 6.64 Å", "energy_meV_per_magnetic_atom": 25}]}, "structure": {"cell": {"a": 6.641, "b": 6.814, "c": 6.255}, "sites": [["Mn", "2a", 0, 0, 0], ["In", "4l", 0, 0.5, 0.2475], ["Sb", "2d", 0, 0, 0.5], ["O", "4g", 0.2786, 0, 0], ["O", "4h", 0.2922, 0, 0.5], ["O", "8n", 0, 0.1806, 0.2412]], "relaxed_in": "r²SCAN+U (U = 1.7 eV on Mn)", "starting_structure": "a calculated one from the Alexandria database"}, "ground_state": {"method": "r²SCAN+U", "program": "dft", "energy_above_hull_meV_per_atom": 147}, "notes_on_the_results": {"notes": ["By their coarse meshes of k-points, the list's energies can be several meV off.", "The magnetic order is undecided, since the lowest states are too close to rank with confidence. One of them has opposed spins and no net moment, and the values are for another.", "This is the lowest state found from 12 collinear starts. The list's distances and energies, per Mn, are from rougher runs with fewer k-points, on the structure relaxed from parallel spins. With the full k-points, and relaxed only where that promised a gain, the best other state lies 3.0 meV per Mn higher. The list leaves out further states, from +14.3 up.", "The electrons with a U may settle in several states, and this is the lowest that a search found in this cell.", "The minority spin has a gap of 2.55 eV, with the Fermi level within 0.05 eV of its lower edge.", "The crystal comes out as a metal with its U, which suits insulators: a U favours moments, and an order of charges or orbitals that would open a gap can be missed."]}}